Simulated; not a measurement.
{"formula": "CsNa4Cu3Cl12", "space_group": "Im-3", "property": "magnetic ground state among collinear orders", "method": {"name": "r²SCAN+rVV10", "program": "dft", "known_error": "On oxides and halides that come out as metals without a U in our tests, it told rightly whether a magnet has a net moment or is an antiferromagnet in 25 of 44, and gave moments to 32 of 38 that have no magnetic order. Its competing phases and elements may have used any of our builds. Put on one zero, their energies agreed within 0.13 meV per atom in nine of ten, but about one magnetic run in fifty ended in another state."}, "notes": ["The moments are spins alone, and a site's is that within a sphere whose radius is about 0.4 of its atom's shortest bond.", "The polarisation is averaged over about 0.1 eV.", "Without a U, r²SCAN+rVV10 can turn an insulating oxide or halide with moments into a metal.", "r²SCAN+rVV10 can give a metal moments that are too large, or that the real one lacks, and can choose the wrong order."], "caution": "Some of these results are doubtful; see the notes after them.", "structure": {"cell": {"a": 9.805}, "sites": [["Cs", "2a", 0, 0, 0], ["Na", "8c", 0.25, 0.25, 0.25], ["Cu", "6b", 0, 0.5, 0.5], ["Cl", "24g", 0, 0.1601, 0.3367]], "relaxed_in": "r²SCAN+rVV10", "starting_structure": "a calculated one from the Alexandria database"}, "values": {"magnetic_order": "ferrimagnetic", "kind_of_order_is_decided_in_this_method": false, "net_moment_μB_per_formula_unit": 0.67, "magnetisation_T": 0.017, "site_moments_μB": {"Cu": [0.4, -0.4], "Cl": [0.05, -0.05]}, "spin_polarisation_at_fermi_level_percent": 33, "list_of_orders": [{"order": "spins opposed in all of the Cu–Cu pairs at 4.90 Å", "energy_meV_per_magnetic_atom": -0.1}, {"order": "the ground state's order (spins opposed in 2/3 of the Cu–Cu pairs at 4.90 Å)", "energy_meV_per_magnetic_atom": -0.1}, {"order": "parallel spins", "energy_meV_per_magnetic_atom": 0}, {"order": "spins opposed in 1/3 of the Cu–Cu pairs at 4.90 Å", "energy_meV_per_magnetic_atom": 0.1}]}, "ground_state": {"method": "r²SCAN+rVV10", "program": "dft", "energy_above_hull_meV_per_atom": 51}, "notes_on_the_results": {"notes": ["By their coarse meshes of k-points, the list's energies can be several meV off.", "The magnetic order is undecided, since the lowest states are too close to rank with confidence. One of them has opposed spins and no net moment, and the values are for another. Spins are opposed in 2/3 of the Cu–Cu pairs at 4.90 Å and in 2/3 at 6.93 Å.", "This is the lowest state found from five collinear starts. The list's distances and energies, per Cu, are from rougher runs with fewer k-points, on the structure relaxed from parallel spins. With the full k-points, and relaxed only where that promised a gain, this state lies 0.1 meV per Cu below parallel spins. Relaxing this order promised next to no gain, so its structure is the one to which the parallel start relaxed. The list leaves out the state without moments, which lies at +156.", "The ground state's Fermi level lies less than 0.1 eV above a gap of about 0.5 eV, with 2 electrons between them for every 20 atoms, and less than 0.1 eV below a gap of about 0.9 eV, with 1 hole between them for every 20 atoms. The majority spin has a gap of 0.89 eV, with the Fermi level within 0.05 eV of its lower edge."]}}